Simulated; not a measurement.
{"formula": "Li2Fe(CO3)(PO4)", "space_group": "P-1", "property": "effective masses", "method": {"name": "r²SCAN+U without spin–orbit coupling or phonons, as the bare bands' conductivity masses, averaged over each edge's carriers at 300 K", "program": "The DFT code and BoltzTraP2 26.3.1"}, "notes": ["A carrier's mass is the harmonic mean over directions.", "The distance to the next band is the least at one k-point, among the states within 0.1 eV of the edge.", "The moments are held in their order, which a real crystal may have lost at 300 K. Another order, even of nearly the same energy, can halve or double a heavy mass.", "Values are capped at 50 mₑ. A heavier mass is only rough, and the interpolation's noise can make it far too light.", "These masses can depend strongly on the U, and with the same U two codes differed by a quarter in one of our tests. Real carriers in such a crystal may hop as small polarons, which are left out.", "The remaining notes are on the crystal's structure and ground state.", "In our tests on oxides, the gap in r²SCAN with a U missed measured ones by 0.5 eV on average, and was about as often too wide as too narrow.", "r²SCAN+U can choose the wrong magnetic order, or give one to a crystal that really has none."], "caution": "Some of these results are doubtful; see the notes after them.", "values": {"electron_mass_mₑ": "over 50", "electron_masses_by_direction_mₑ": {"along a": "over 50", "at 6° from [01−1]": "over 50", "at 23° from [011]": "over 50"}, "electron_density_of_states_mass_mₑ": 28, "effective_density_of_conduction_states_at_300_K_per_cm3": 3.7e+21, "distance_to_the_next_conduction_band_of_its_spin_eV": 0.03, "hole_mass_mₑ": 33, "hole_masses_by_direction_mₑ": {"at 14° from [10−1]": 17, "at 15° from [101]": 30, "normal to the ac plane": "over 50"}, "hole_density_of_states_mass_mₑ": 14, "effective_density_of_valence_states_at_300_K_per_cm3": 1.3e+21, "distance_to_the_next_valence_band_of_its_spin_eV": 0.03}, "structure": {"cell": {"a": 4.968, "b": 6.26, "c": 8.419, "alpha": 95.87, "beta": 92.4, "gamma": 94.46}, "sites": [["Li", "2i", 0.1597, 0.0276, 0.2086], ["Li", "2i", 0.2525, 0.5364, 0.2287], ["Fe", "2i", 0.3084, 0.7507, 0.6481], ["C", "2i", 0.2487, 0.7486, 0.9395], ["P", "2i", 0.2074, 0.2416, 0.5795], ["O", "2i", 0.0466, 0.7108, 0.8304], ["O", "2i", 0.0873, 0.6984, 0.4439], ["O", "2i", 0.2093, 0.7531, 0.0858], ["O", "2i", 0.2085, 0.0556, 0.6837], ["O", "2i", 0.3214, 0.174, 0.415], ["O", "2i", 0.3823, 0.4398, 0.6585], ["O", "2i", 0.4811, 0.7827, 0.8808]], "relaxed_in": "r²SCAN+U (U = 2.5 eV on Fe)", "starting_structure": "a calculated one from the Materials Project"}, "ground_state": {"method": "r²SCAN+U", "program": "dft", "energy_above_hull_meV_per_atom": 15, "magnetic_order": "antiferromagnetic"}, "notes_on_the_results": {"notes": ["Electrons: 57 mₑ along a, 2000 at 6° from [01−1] and 2400 at 23° from [011], with a harmonic mean of 160. Their density-of-states mass, with all bands and valleys, is 28.1 mₑ. At the edge's own wavevector, the next band of its spin lies 0.03 eV higher. Among the states within 0.1 eV of the edge, that vertical distance is no smaller.", "Holes: 17.3 mₑ at 14° from [10−1], 30.5 at 15° from [101] and 2700 normal to the ac plane, with a harmonic mean of 33.0. Their density-of-states mass, with all bands and valleys, is 13.7 mₑ. At the edge's own wavevector, the next band of its spin lies 0.06 eV lower. Among the states within 0.1 eV of the edge, that vertical distance falls to about 0.03 eV.", "The magnetic cell is twice as large as the crystal's primitive cell. That folds the bands, so the next band can be the same one, brought from another wavevector."], "on_the_method": {"known_error": "We have no test on magnets or on bands as narrow as its electrons' and holes', whose masses depend strongly on the functional and the U, and whose real carriers often hop as small polarons."}}, "run_times": {"this_property": ["r²SCAN+U single point with band energies, 4 runs (48 atoms, 84 k-points, spin-polarised): from 85 s (bands at 61 k-points) to 6.1 min (bands at 320 k-points) on 16 vCPUs (Intel Xeon), summing to 14 min.", "BoltzTraP2, band interpolation and Boltzmann transport (48 atoms, 18 bands, 139 irreducible k-points): 5 s on 4 vCPUs (AMD EPYC).", "Together these used 3.8 vCPU-hours."]}}